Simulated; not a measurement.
{"formula": "EuVO4", "space_group": "I4_1/amd", "property": "the band gap in LAK, TASK, mTASK or HLE17, semilocal stand-ins for a hybrid", "method": {"name": "a meta-GGA made for gaps, starting from the crystal as relaxed in r²SCAN", "program": "VASP 6.6.1", "settings": {"functional": "LAK"}, "run_in": "LAK", "in_general": "Each meta-GGA is self-consistent on the ground state's structure and magnetic order, without spin–orbit coupling. Against measured gaps, our mean signed errors for s–p semiconductors and for insulators over 4.5 eV were: TASK +0.1 and −0.5 eV, mTASK +0.4 and +0.5, LAK −0.2 and −2.4, HLE17 −0.3 and −1.7, and r²SCAN −0.6 and −2.5. All were low for oxides with empty d shells, and TASK averaged −0.7 in oxides and fluorides. VASP gives the levels, and our own scripts find the band edges. Any check in GPAW calls Libxc through a wrapper of our own for LAK and HLE17, and makes some of its PAW files afresh.", "caveats": ["In an insulator, potentials of this kind put the f levels of Eu too near the Fermi level. So a real gap that involves them usually comes out too small, and is often missing where the shell holds electrons."]}, "notes": ["In an insulator, potentials of this kind put the f levels of Eu too near the Fermi level. So a real gap that involves them usually comes out too small, and is often missing where the shell holds electrons."], "structure": {"origin_choice": 2, "cell": {"a": 7.247, "c": 6.36}, "sites": [["Eu", "4a", 0, 0.75, 0.125], ["V", "4b", 0, 0.25, 0.375], ["O", "16h", 0, 0.0685, 0.2036]], "relaxed_in": "r²SCAN", "starting_structure": "a calculated one from the Materials Project"}, "values": {"band_gap_in_LAK_in_eV": 0.59, "excess_of_the_least_direct_gap_over_the_band_gap_in_LAK_in_eV": 0}, "notes_on_the_results": {"notes": ["Band gap in LAK, by VASP, on the structure and in the magnetic order that r²SCAN gave: 0.59 eV, direct, at a point near k = (0, 0, 0.49). Both edges belong to the majority spin. Here k is in the reciprocal axes of the conventional cell.", "Band gap in r²SCAN itself, by our DFT code in the ground state: 0.50 eV, indirect, from a point near k = (0, 0, 0.72) to a point near k = (0, 0, 0.44).", "Moments within atomic spheres in LAK: Eu 5.98 μB (r²SCAN has 5.93)."]}, "run_times": {"this_calculation": ["VASP, LAK ground state and band-edge search, including its r²SCAN start (12 atoms, 5×5×5 k-mesh, spin-polarised): 53 min on 16 vCPUs (AMD EPYC)."]}}